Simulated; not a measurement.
{"series": "Dopants on 1.39% of the Se sites of wurtzite CdSe (2.4×10²⁰ cm⁻³)", "what_changes": "the dopant", "about": "These values are gathered from the members' own records, and the series may have further members that aren't given here. A pair of members is compared in the methods that have both. The methods disagree on it if two put it in opposite orders, each by more than any stated margin, and it's otherwise too close to tell if one is within that margin. Signs are counted likewise. A percentage is null where the mean size is within the margin. Agreement between methods doesn't show that they're right.", "quantities": [{"quantity": "free electrons for each dopant, with holes negative", "methods_and_checks": ["Plane-wave PAW calculations in VASP 6.6.1 (our patched build) of ordered supercells with the undoped lattice, on r²SCAN's structures (with rVV10 in a layered host), with no spin–orbit coupling. Our own script unfolds their bands onto the host's."], "members": [{"member": "Cl", "r²SCAN": 1.0, "TASK": 1.0, "LAK": 1.0}, {"member": "Br", "r²SCAN": 1.0, "TASK": 1.0, "LAK": 1.0}, {"member": "I", "r²SCAN": 1.0, "TASK": 1.0, "LAK": 1.0}], "agreement": {"margin": 0.15, "all methods": {"on_each_member's_sign": {"agree": 3, "disagree": 0}, "on_each_pair's_order": {"agree": 0, "disagree": 0, "too_close_to_tell": 3}}, "TASK against r²SCAN": {"on_each_member's_sign": {"agree": 3, "disagree": 0}, "on_each_pair's_order": {"agree": 0, "disagree": 0, "too_close_to_tell": 3}, "mean_difference": 0.0, "mean_absolute_difference_as_percent_of_the_mean_size": 0.0, "mean_absolute_difference_in_changes_between_members_as_percent_of_their_mean_size": null}, "LAK against r²SCAN": {"on_each_member's_sign": {"agree": 3, "disagree": 0}, "on_each_pair's_order": {"agree": 0, "disagree": 0, "too_close_to_tell": 3}, "mean_difference": 0.0, "mean_absolute_difference_as_percent_of_the_mean_size": 0.0, "mean_absolute_difference_in_changes_between_members_as_percent_of_their_mean_size": null}}}, {"quantity": "the change in the gap between the host's band edges, at the undoped lattice, in eV", "methods_and_checks": ["Plane-wave PAW calculations in VASP 6.6.1 (our patched build) of ordered supercells with the undoped lattice, on r²SCAN's structures (with rVV10 in a layered host), with no spin–orbit coupling. Our own script unfolds their bands onto the host's. None of these functionals has the carriers' dynamical screening, which narrows a real doped crystal's gap, and only the hybrid has part of their exchange. The gap's narrowing by carriers missed our check: for Si in β-Ga₂O₃ and Zn in GaAs, HSE06 gave only about 12% of that inferred from measurements, and the meta-GGAs about 5%. For 11 isovalent dopants in tetrahedral hosts and In₂O₃, HSE06's change of gap, with the lattice free, always had the measured sign, and a median error of 0.02 eV, or 18% (15 to 34% in the meta-GGAs). It missed our check on the differences between one host's dopants. The array's shape matters. For 147 dopants in two shapes of cell, scaled to one concentration, r²SCAN's change of gap differed by a median of 0.012 eV (28% of it), and for one in ten by over 0.04 eV, or more than its own size. The edges are the host's own, at Γ and at Γ, and each is the mean of any states that the dopant splits, at one k-point of the cell. Its own states, a split-off one or another valley may lie further into the gap."], "members": [{"member": "Cl", "r²SCAN": -0.013, "TASK": -0.022, "LAK": -0.018}, {"member": "Br", "r²SCAN": -0.006, "TASK": -0.017, "LAK": -0.007}, {"member": "I", "r²SCAN": 0.005, "TASK": -0.01, "LAK": 0.007}], "agreement": {"margin": 0.01, "all methods": {"on_each_member's_sign": {"agree": 1, "disagree": 0, "too_close_to_tell": 2}, "on_each_pair's_order": {"agree": 1, "disagree": 0, "too_close_to_tell": 2}}, "TASK against r²SCAN": {"on_each_member's_sign": {"agree": 1, "disagree": 0, "too_close_to_tell": 2}, "on_each_pair's_order": {"agree": 1, "disagree": 0, "too_close_to_tell": 2}, "mean_difference": -0.0117, "mean_absolute_difference_as_percent_of_the_mean_size": null, "mean_absolute_difference_in_changes_between_members_as_percent_of_their_mean_size": 33.3}, "LAK against r²SCAN": {"on_each_member's_sign": {"agree": 1, "disagree": 0, "too_close_to_tell": 2}, "on_each_pair's_order": {"agree": 2, "disagree": 0, "too_close_to_tell": 1}, "mean_difference": -0.00133, "mean_absolute_difference_as_percent_of_the_mean_size": null, "mean_absolute_difference_in_changes_between_members_as_percent_of_their_mean_size": 38.9}}}, {"quantity": "the change in the gap once the lattice is free, in eV", "methods_and_checks": ["Plane-wave PAW calculations in VASP 6.6.1 (our patched build) of ordered supercells with the undoped lattice, on r²SCAN's structures (with rVV10 in a layered host), with no spin–orbit coupling. Our own script unfolds their bands onto the host's. None of these functionals has the carriers' dynamical screening, which narrows a real doped crystal's gap, and only the hybrid has part of their exchange. The gap's narrowing by carriers missed our check: for Si in β-Ga₂O₃ and Zn in GaAs, HSE06 gave only about 12% of that inferred from measurements, and the meta-GGAs about 5%. For 11 isovalent dopants in tetrahedral hosts and In₂O₃, HSE06's change of gap, with the lattice free, always had the measured sign, and a median error of 0.02 eV, or 18% (15 to 34% in the meta-GGAs). It missed our check on the differences between one host's dopants. The array's shape matters. For 147 dopants in two shapes of cell, scaled to one concentration, r²SCAN's change of gap differed by a median of 0.012 eV (28% of it), and for one in ten by over 0.04 eV, or more than its own size. The edges are the host's own, at Γ and at Γ, and each is the mean of any states that the dopant splits, at one k-point of the cell. Its own states, a split-off one or another valley may lie further into the gap. To that is added the undoped host's change of gap, in r²SCAN, under the strain that would free the doped cell."], "members": [{"member": "Cl", "r²SCAN": -0.02, "TASK": -0.03, "LAK": -0.026}, {"member": "Br", "r²SCAN": -0.017, "TASK": -0.028, "LAK": -0.018}, {"member": "I", "r²SCAN": -0.012, "TASK": -0.026, "LAK": -0.009}], "agreement": {"margin": 0.01, "all methods": {"on_each_member's_sign": {"agree": 2, "disagree": 0, "too_close_to_tell": 1}, "on_each_pair's_order": {"agree": 0, "disagree": 0, "too_close_to_tell": 3}}, "TASK against r²SCAN": {"on_each_member's_sign": {"agree": 3, "disagree": 0}, "on_each_pair's_order": {"agree": 0, "disagree": 0, "too_close_to_tell": 3}, "mean_difference": -0.0117, "mean_absolute_difference_as_percent_of_the_mean_size": 71.4, "mean_absolute_difference_in_changes_between_members_as_percent_of_their_mean_size": null}, "LAK against r²SCAN": {"on_each_member's_sign": {"agree": 2, "disagree": 0, "too_close_to_tell": 1}, "on_each_pair's_order": {"agree": 0, "disagree": 0, "too_close_to_tell": 3}, "mean_difference": -0.00133, "mean_absolute_difference_as_percent_of_the_mean_size": 20.4, "mean_absolute_difference_in_changes_between_members_as_percent_of_their_mean_size": null}}}, {"quantity": "the Fermi level's depth into the conduction band, in eV", "methods_and_checks": ["Plane-wave PAW calculations in VASP 6.6.1 (our patched build) of ordered supercells with the undoped lattice, on r²SCAN's structures (with rVV10 in a layered host), with no spin–orbit coupling. Our own script unfolds their bands onto the host's. The rise of the absorption edge, or of the Fermi level over the valence edge, missed our check: for 10 donors in oxides and GaN, HSE06's was always above the measured one, by a median of 0.24 eV, or 82%, and the meta-GGAs' by 0.23 to 0.29 eV. It had the right order in 39 of the 41 pairs of one lab's samples that differ by over 0.05 eV. Between two shapes of cell, for 120 donors and acceptors in r²SCAN, the dopant's effect on the Fermi level differed by a median of 0.006 eV (2% of its depth), and for one in ten by over 0.04 eV (9%). Its effect on the mass differed by under 4% of the mass for nine in ten."], "members": [{"member": "Cl", "r²SCAN": 0.802, "TASK": 0.674, "LAK": 0.727}, {"member": "Br", "r²SCAN": 0.806, "TASK": 0.678, "LAK": 0.732}, {"member": "I", "r²SCAN": 0.808, "TASK": 0.68, "LAK": 0.735}], "agreement": {"margin": 0.03, "all methods": {"on_each_member's_sign": {"agree": 3, "disagree": 0}, "on_each_pair's_order": {"agree": 0, "disagree": 0, "too_close_to_tell": 3}}, "TASK against r²SCAN": {"on_each_member's_sign": {"agree": 3, "disagree": 0}, "on_each_pair's_order": {"agree": 0, "disagree": 0, "too_close_to_tell": 3}, "mean_difference": -0.128, "mean_absolute_difference_as_percent_of_the_mean_size": 15.9, "mean_absolute_difference_in_changes_between_members_as_percent_of_their_mean_size": null}, "LAK against r²SCAN": {"on_each_member's_sign": {"agree": 3, "disagree": 0}, "on_each_pair's_order": {"agree": 0, "disagree": 0, "too_close_to_tell": 3}, "mean_difference": -0.074, "mean_absolute_difference_as_percent_of_the_mean_size": 9.2, "mean_absolute_difference_in_changes_between_members_as_percent_of_their_mean_size": null}}}, {"quantity": "the electrons' optical mass, in free electron masses", "methods_and_checks": ["Plane-wave PAW calculations in VASP 6.6.1 (our patched build) of ordered supercells with the undoped lattice, on r²SCAN's structures (with rVV10 in a layered host), with no spin–orbit coupling. Our own script unfolds their bands onto the host's. The masses missed our check against measured plasma energies: for 10 pairs of host and dopant, HSE06's median error was 32%, and the meta-GGAs' 19 to 34%. In HSE06, Mo in In₂O₃ got no mass, and counts as a miss. P in Ge was within 1%, Sn in In₂O₃ about 10% too light, C in GaAs 45% too heavy, and Nb in SrTiO₃ 65% too light. Two labs' masses for Al in ZnO themselves differ by a factor of 1.8. Between two shapes of cell, for 120 donors and acceptors in r²SCAN, the dopant's effect on the Fermi level differed by a median of 0.006 eV (2% of its depth), and for one in ten by over 0.04 eV (9%). Its effect on the mass differed by under 4% of the mass for nine in ten."], "members": [{"member": "Cl", "r²SCAN": 0.263, "TASK": 0.277, "LAK": 0.272}, {"member": "Br", "r²SCAN": 0.262, "TASK": 0.276, "LAK": 0.27}, {"member": "I", "r²SCAN": 0.261, "TASK": 0.275, "LAK": 0.269}], "agreement": {"margin": 0.02, "all methods": {"on_each_member's_sign": {"agree": 3, "disagree": 0}, "on_each_pair's_order": {"agree": 0, "disagree": 0, "too_close_to_tell": 3}}, "TASK against r²SCAN": {"on_each_member's_sign": {"agree": 3, "disagree": 0}, "on_each_pair's_order": {"agree": 0, "disagree": 0, "too_close_to_tell": 3}, "mean_difference": 0.014, "mean_absolute_difference_as_percent_of_the_mean_size": 5.3, "mean_absolute_difference_in_changes_between_members_as_percent_of_their_mean_size": null}, "LAK against r²SCAN": {"on_each_member's_sign": {"agree": 3, "disagree": 0}, "on_each_pair's_order": {"agree": 0, "disagree": 0, "too_close_to_tell": 3}, "mean_difference": 0.00833, "mean_absolute_difference_as_percent_of_the_mean_size": 3.2, "mean_absolute_difference_in_changes_between_members_as_percent_of_their_mean_size": null}}}, {"quantity": "the electrons' optical mass over that of the undoped host's rigid bands with as many, less one, in %", "methods_and_checks": ["Plane-wave PAW calculations in VASP 6.6.1 (our patched build) of ordered supercells with the undoped lattice, on r²SCAN's structures (with rVV10 in a layered host), with no spin–orbit coupling. Our own script unfolds their bands onto the host's. Between two shapes of cell, for 120 donors and acceptors in r²SCAN, the dopant's effect on the Fermi level differed by a median of 0.006 eV (2% of its depth), and for one in ten by over 0.04 eV (9%). Its effect on the mass differed by under 4% of the mass for nine in ten."], "members": [{"member": "Cl", "r²SCAN": 1.0, "TASK": 1.0, "LAK": 1.0}, {"member": "Br", "r²SCAN": 1.0, "TASK": 1.0, "LAK": 1.0}, {"member": "I", "r²SCAN": 0.0, "TASK": 0.0, "LAK": 1.0}], "agreement": {"margin": 8.0, "all methods": {"on_each_member's_sign": {"agree": 0, "disagree": 0, "too_close_to_tell": 3}, "on_each_pair's_order": {"agree": 0, "disagree": 0, "too_close_to_tell": 3}}, "TASK against r²SCAN": {"on_each_member's_sign": {"agree": 0, "disagree": 0, "too_close_to_tell": 3}, "on_each_pair's_order": {"agree": 0, "disagree": 0, "too_close_to_tell": 3}, "mean_difference": 0.0, "mean_absolute_difference_as_percent_of_the_mean_size": null, "mean_absolute_difference_in_changes_between_members_as_percent_of_their_mean_size": null}, "LAK against r²SCAN": {"on_each_member's_sign": {"agree": 0, "disagree": 0, "too_close_to_tell": 3}, "on_each_pair's_order": {"agree": 0, "disagree": 0, "too_close_to_tell": 3}, "mean_difference": 0.333, "mean_absolute_difference_as_percent_of_the_mean_size": null, "mean_absolute_difference_in_changes_between_members_as_percent_of_their_mean_size": null}}}, {"quantity": "the rise of the vertical absorption edge with electrons, at the undoped lattice, in eV", "methods_and_checks": ["Plane-wave PAW calculations in VASP 6.6.1 (our patched build) of ordered supercells with the undoped lattice, on r²SCAN's structures (with rVV10 in a layered host), with no spin–orbit coupling. Our own script unfolds their bands onto the host's. None of these functionals has the carriers' dynamical screening, which narrows a real doped crystal's gap, and only the hybrid has part of their exchange. The rise of the absorption edge, or of the Fermi level over the valence edge, missed our check: for 10 donors in oxides and GaN, HSE06's was always above the measured one, by a median of 0.24 eV, or 82%, and the meta-GGAs' by 0.23 to 0.29 eV. It had the right order in 39 of the 41 pairs of one lab's samples that differ by over 0.05 eV."], "members": [{"member": "Cl", "r²SCAN": 0.88, "TASK": 0.742, "LAK": 0.798}, {"member": "Br", "r²SCAN": 0.89, "TASK": 0.75, "LAK": 0.814}, {"member": "I", "r²SCAN": 0.903, "TASK": 0.76, "LAK": 0.83}], "agreement": {"margin": 0.03, "all methods": {"on_each_member's_sign": {"agree": 3, "disagree": 0}, "on_each_pair's_order": {"agree": 0, "disagree": 0, "too_close_to_tell": 3}}, "TASK against r²SCAN": {"on_each_member's_sign": {"agree": 3, "disagree": 0}, "on_each_pair's_order": {"agree": 0, "disagree": 0, "too_close_to_tell": 3}, "mean_difference": -0.14, "mean_absolute_difference_as_percent_of_the_mean_size": 15.8, "mean_absolute_difference_in_changes_between_members_as_percent_of_their_mean_size": null}, "LAK against r²SCAN": {"on_each_member's_sign": {"agree": 3, "disagree": 0}, "on_each_pair's_order": {"agree": 0, "disagree": 0, "too_close_to_tell": 3}, "mean_difference": -0.077, "mean_absolute_difference_as_percent_of_the_mean_size": 8.6, "mean_absolute_difference_in_changes_between_members_as_percent_of_their_mean_size": null}}}, {"quantity": "the lattice's mean linear strain over the dopants' density, in Å³", "methods_and_checks": ["r²SCAN in VASP 6.6.1 (our patched build): the stress of an ordered supercell, relaxed at the undoped lattice, over the host's stiffness. Against measured lattices, for 17 dopants in Si, Ge, diamond, GaAs, GaSb and two oxides, the median error in the strain over the dopants' density was 0.25 Å³, or 9%, with every sign right, which passed our check. In those oxides, Nb's in SrTiO₃ was 1% too large, and Sn's in In₂O₃ 37% too small. It has no layered host."], "members": [{"member": "Cl", "r²SCAN": 3.78}, {"member": "Br", "r²SCAN": 5.78}, {"member": "I", "r²SCAN": 8.57}]}, {"quantity": "the scattering potential for electrons, in eV Å³", "methods_and_checks": ["Plane-wave PAW calculations in VASP 6.6.1 (our patched build) of ordered supercells with the undoped lattice, on r²SCAN's structures (with rVV10 in a layered host), with no spin–orbit coupling. Our own script unfolds their bands onto the host's. The array folds host states near the conduction edge onto each other, and the dopant's self-consistent potential mixes them. The scattering potential is the root-mean-square matrix element between those that first become nearly level, about 0.56 eV from the edge and 0.30 Å⁻¹ apart, times the cell's volume. Where a second band is nearly level at the same wavevector, the mean includes the element with it too, which may be zero by symmetry. In the Born approximation the rate of scattering between them goes as its square. It isn't a mobility, and says nothing of scattering between other states. It's left out where the dopant mixes them strongly with further levels. It hasn't been checked against measurements."], "members": [{"member": "Cl", "r²SCAN": 120.0, "TASK": 150.0, "LAK": 170.0}, {"member": "Br", "r²SCAN": 99.0, "TASK": 140.0, "LAK": 140.0}, {"member": "I", "r²SCAN": 77.0, "TASK": 130.0, "LAK": 110.0}], "agreement": {"margin": 10.0, "all methods": {"on_each_member's_sign": {"agree": 3, "disagree": 0}, "on_each_pair's_order": {"agree": 1, "disagree": 0, "too_close_to_tell": 2}}, "TASK against r²SCAN": {"on_each_member's_sign": {"agree": 3, "disagree": 0}, "on_each_pair's_order": {"agree": 1, "disagree": 0, "too_close_to_tell": 2}, "mean_difference": 41.3, "mean_absolute_difference_as_percent_of_the_mean_size": 41.9, "mean_absolute_difference_in_changes_between_members_as_percent_of_their_mean_size": 53.5}, "LAK against r²SCAN": {"on_each_member's_sign": {"agree": 3, "disagree": 0}, "on_each_pair's_order": {"agree": 3, "disagree": 0}, "mean_difference": 41.3, "mean_absolute_difference_as_percent_of_the_mean_size": 41.9, "mean_absolute_difference_in_changes_between_members_as_percent_of_their_mean_size": 39.5}}}]}